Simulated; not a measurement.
{"formula": "CaZn2N2", "space_group": "P-3m1", "property": "surface energy and band edges", "of": {"face": "(1 0 -1 1)", "termination": "Zn, with N at 0.62 Å beneath it as cut"}, "method": {"name": "r²SCAN on a slab, with HSE06 for the band edges that are marked so", "program": "dft", "known_error": "In our tests on ten faces, ionisation energies were on average 0.4 eV off in HSE06 and 0.8 in r²SCAN, and up to 1.1 and 1.7 too low (MgO), and seven faces' affinities 0.3 and 0.4 eV off on average, and up to 0.9 and 1.2; the surface energy is untested."}, "notes": ["The cut breaks 8.7 Ca–N (2.53 Å) and 8.7 Zn–N (2.08 Å) bonds per nm², for the two new faces together.", "The slab is bare and stoichiometric. A learned potential (PET-OMat) chose its cut and starting positions, from which r²SCAN relaxed it, with its middle held. A reconstruction may have been missed.", "The remaining notes are on the crystal's structure and ground state.", "The gap in r²SCAN is typically 20 to 30% too narrow, by our tests."], "values": {"surface_energy_J_per_m2": 0.94, "ionisation_energy_eV": 3.44, "electron_affinity_eV": 2.31, "ionisation_energy_hse06_eV": 3.76, "electron_affinity_hse06_eV": 1.87, "gap_at_face_eV": 1.13, "tensile_surface_stress_averaged_over_directions_N_per_m": 2.0, "outer_atoms_move_out_from_slab_middle_A": {"Zn": -0.3}}, "structure": {"cell": {"a": 3.44, "c": 5.977}, "sites": [["Ca", "1a", 0, 0, 0], ["Zn", "2d", "1/3", "2/3", 0.3617], ["N", "2d", "1/3", "2/3", 0.7387]], "relaxed_in": "r²SCAN", "starting_structure": "a calculated one from the Materials Project", "slab": {"atoms": 40, "thickness_A": 21.3, "surface_cell": {"a": 3.44, "b": 6.9, "gamma": 75.6}}}, "ground_state": {"method": "r²SCAN", "program": "dft", "energy_above_hull_meV_per_atom": 0, "magnetic_order": "none"}, "run_times": {"this_property": ["The learned potential PET-OMat, first guess at the structure, which DFT may not use (5 atoms): 11 s on 4 vCPUs (AMD EPYC).", "The learned potential PET-OMat, screening and relaxations of candidate slabs, 3 runs (at most 128 atoms): from 42 s (1 face) to 2.4 min (12 faces) on 16 vCPUs, summing to 4.3 min.", "r²SCAN relaxation in a fixed cell, 2 runs (25 k-points, cell with vacuum): 8 s (20 atoms, 2 steps) and 26 s (15 atoms, 4 steps) on 4 vCPUs (AMD EPYC).", "r²SCAN single point, 6 runs: from 4 s (5 atoms, 180 k-points) to 12 s (20 atoms, 36 k-points, cell with vacuum) on 4 vCPUs, summing to 45 s.", "r²SCAN single point with band energies (20 atoms, 36 k-points, bands at 19 k-points, cell with vacuum): 22 s on 4 vCPUs (Intel Xeon).", "r²SCAN single point with band energies, 2 runs (40 atoms, bands at 31 k-points, cell with vacuum): 16 s (18 k-points) and 23 s (45 k-points) on 16 vCPUs (AMD EPYC).", "HSE06 single point (5 atoms, 288 k-points): 7 s on 16 vCPUs (AMD EPYC).", "r²SCAN single point with band energies, 2 runs (5 atoms, bands at 1 k-point): 4 s (288 k-points) and 4 s (144 k-points) on 4 vCPUs (Intel Xeon).", "HSE06 single point (15 atoms, 16 k-points, cell with vacuum): 23 s on 16 vCPUs (AMD EPYC).", "r²SCAN relaxation in a fixed cell, 4 runs (cell with vacuum): from 9 s (40 atoms, 15 k-points, 3 steps) to 28 s (30 atoms, 15 k-points, 5 steps) on 16 vCPUs, summing to 74 s.", "r²SCAN single point, 3 runs (30 atoms, cell with vacuum): from 20 s (8 k-points) to 50 s (15 k-points) on 4 vCPUs (Intel Xeon), summing to 1.9 min.", "r²SCAN single point, 3 runs (cell with vacuum): from 9 s (40 atoms, 18 k-points) to 36 s (30 atoms, 45 k-points) on 16 vCPUs, summing to 61 s.", "HSE06 single point, 2 runs (30 atoms, cell with vacuum): 22 s (8 k-points) and 1.8 min (15 k-points) on 16 vCPUs.", "Together these used 2.9 vCPU-hours.", "These runs were for 3 cuts of its faces together."]}}